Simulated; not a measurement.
{"formula": "Ca4RhCuZn2", "space_group": "P-6m2", "property": "relaxed structure and formation energy", "method": {"name": "r²SCAN+rVV10", "program": "dft", "known_error": "On layered crystals in our tests, it missed measured formation enthalpies by 0.08 eV per atom and volumes by 1.9% on average. Its competing phases and elements may have used any of our builds. Put on one zero, their energies agreed within 0.13 meV per atom in nine of ten, but about one magnetic run in fifty ended in another state."}, "notes": ["A learned potential took the relaxation's first steps, and DFT finished it. No distortion of lower symmetry was looked for, except any that an order of spins or orbitals brings, so the crystal may be unstable against one.", "The hull is built from a list of measured and predicted phases of these elements, in the same method. Most of those were relaxed by a learned potential and then loosely by DFT, which in a few left the potential's cell as it was.", "In our tests the cohesive energies of 22 transition metals missed by 0.4 eV per atom on average, and a compound carries its elements' errors in proportion.", "The states at the Fermi level are averaged over about 0.1 eV.", "A label such as Ca1 counts that element's sites, in the structure's order.", "The formation energy is relative to fcc Ca, fcc Rh, fcc Cu and hcp Zn.", "Our list of phases has no other structure of this formula, so none was compared."], "values": {"formation_energy_eV_per_atom": -0.243, "energy_above_hull_meV_per_atom": 40, "cohesive_energy_eV_per_atom": 3.02, "band_gap_eV": 0.0, "states_at_fermi_level_per_eV_per_atom": 0.62, "unenhanced_sommerfeld_coefficient_mJ_per_K2_per_mol_of_atoms": 1.47, "density_g_per_cm3": 3.44, "volume_Å3_per_atom": 27.59, "magnetic_order": "none", "dimensions_of_bonding": 2, "is_polar": false, "nearest_neighbours_Å": {"Cu–Zn": 2.44, "Rh–Zn": 2.44, "Ca–Rh": 3.06, "Ca–Zn": 3.06}, "neighbours": {"Ca1": "3 Zn at 3.08 Å and 3 Cu at 3.08 Å", "Ca2": "3 Rh at 3.06 Å and 3 Zn at 3.06 Å", "Rh": "3 Zn at 2.44 Å and 6 Ca at 3.06 Å", "Cu": "3 Zn at 2.44 Å and 6 Ca at 3.08 Å", "Zn1": "3 Rh at 2.44 Å and 6 Ca at 3.06 Å", "Zn2": "3 Cu at 2.44 Å and 6 Ca at 3.08 Å"}, "shortest_distances_of_other_pairs_Å": {"Ca–Ca": 3.69}, "lowest_mixture_of_other_formulas": [{"formula": "Ca2RhZn3", "space_group": "P6_3/mmc", "share_of_atoms": 0.5, "formation_energy_eV_per_atom": -0.427, "structure_is_by_analogy": true}, {"formula": "CaCu", "space_group": "P2_1/m", "share_of_atoms": 0.25, "formation_energy_eV_per_atom": -0.084, "structure_is_from": "the Materials Project"}, {"formula": "Ca5Rh", "space_group": "Pnma", "share_of_atoms": 0.25, "formation_energy_eV_per_atom": -0.195, "structure_is_from": "the Materials Project"}], "energy_above_that_mixture_meV_per_atom": 40}, "structure": {"cell": {"a": 4.226, "c": 14.267}, "sites": [["Ca", "2g", 0, 0, 0.3683], ["Ca", "2h", "1/3", "2/3", 0.1293], ["Rh", "1e", "2/3", "1/3", 0], ["Cu", "1f", "2/3", "1/3", 0.5], ["Zn", "1a", 0, 0, 0], ["Zn", "1d", "1/3", "2/3", 0.5]], "relaxed_in": "r²SCAN+rVV10", "before_relaxation": {"source": "a calculated one from the Open Quantum Materials Database", "space_group": "P-6m2", "cell": {"a": 4.292, "c": 14.137}, "sites": [["Ca", "2g", 0, 0, 0.3671], ["Ca", "2h", "1/3", "2/3", 0.1298], ["Rh", "1e", "2/3", "1/3", 0], ["Cu", "1f", "2/3", "1/3", 0.5], ["Zn", "1a", 0, 0, 0], ["Zn", "1d", "1/3", "2/3", 0.5]]}}, "notes_on_the_results": {"notes": ["The strongest bonds, judged by their lengths, form layers, and the shortest contact between those is Ca–Ca at 4.19 Å.", "No lower state came from starting with parallel spins."]}, "run_times": {"relaxation_and_ground_state": ["The learned potential PET-MAD, first guess at the structure, which DFT may not use (8 atoms): 13 s on 4 vCPUs (Intel Xeon).", "r²SCAN+rVV10 single point, 4 runs (8 atoms): from 12 s (243 k-points, light settings) to 37 s (54 k-points, spin-polarised) on 4 vCPUs (AMD EPYC), summing to 1.8 min.", "r²SCAN+rVV10 relaxation, 2 runs (8 atoms): 11 s (243 k-points, 5 steps) and 18 s (576 k-points, 4 steps) on 16 vCPUs (AMD EPYC).", "r²SCAN+rVV10 single point with band energies (8 atoms, 243 k-points, bands at 108 k-points): 12 s on 16 vCPUs (AMD EPYC).", "Together these used 19 vCPU-minutes."]}}